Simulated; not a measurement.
{"film": "amorphous In–Zn oxide (In:Zn = 1:2)", "defect": "one added H", "method": "Plane-wave PAW DFT in VASP 6.6.1, with the potentials In_d, Ga_d_GW, Zn, O and H, at 450 eV, in a periodic amorphous cell of about 72 metal atoms, made self-consistent at the one k-point (¼, ¼, ¼). Each run begins with a rough one in PBEsol, which in a charged cell gives a BRMIX warning, as it starts from neutral atoms. Every run is a single point at a structure that r²SCAN relaxed in our DFT code, in a cell that a learned potential had quenched. A defect's structure is a minimum from a search about one site. It needn't be the lowest there, nor its charge the stable one. The cell has one defect for about 100 O, and a uniform background cancels any charge. Its O are matched to the perfect film's by the least movement, which also names any vacant site, and a distance from the defect is from the nearest of that site and its H. r²SCAN and LAK are meta-GGAs, and HSE06 is a screened hybrid. A shift is a core electron's binding energy, as XPS sees it, less its element's mean in the perfect cell. An initial-state shift has no hole, and is that of the depth of r²SCAN's 1s level, for the metals too. A shift with the hole comes from the cost in total energy of taking an electron from one atom's O 1s, In 3d, Ga 2p or Zn 2p shell and out of the cell, while the valence electrons relax, without spin, and the atoms and the other core electrons are held. That cost less the 1s level's depth is set against its mean over eight O, or two atoms of that metal, drawn at random from the perfect cell, and the difference is added to the initial-state shift. A defect's cell is aligned with the perfect one on the levels of the half of the atoms that lie furthest from the defect. The atoms described are any hydroxyl's O, the nearest metal to any H on metal and, where electrons are trapped, the nearby metal or pair of metals whose spheres gain most s electrons in r²SCAN. Beside an H, those must also match the metals that hold the electrons in our DFT code. If that leaves no O or no metal, the most changed one is added, which is that within 4 Å whose 1s level the defect moves most, up or down. In, Ga and Zn count as bonded to O within 2.65, 2.35 and 2.5 Å, and to H within 2.45, 2.2 and 2.25, and H to O within 1.3.", "film's_making": "The film is modelled by 7 cubic, periodic and stoichiometric cells of 156 atoms, with no surface and no hydrogen of their own. A learned potential cooled each from a melt, at 10 K/ps from 1,900 to 700 K, at no pressure. 1 more of this film's cells was dropped for beginning to crystallise. r²SCAN relaxed the cells to zero pressure, though a cube keeps a shear stress of about 1 GPa, and aged them: it put a vacancy (neutral, and +2) or a proton at each O, or a hydride beside each metal atom, relaxed, undid that and relaxed again, and kept any form that was over 0.04 eV lower with no O–O or metal–metal bond. A wider search can still find lower ones. A sputtered or ALD film isn't made so, and its structure may differ.", "known_errors": "An initial-state shift can have the wrong sign beside a defect: in our first 450 or so defects, r²SCAN's hole added 0.4 to 1.0 eV at a hydroxyl, and took 0.3 to 1.0 eV from a metal with trapped electrons, 0.2 ± 0.1 from a hydride's metal and 0.1 ± 0.2 from an O beside a vacancy. Beside a charged defect that was alone, with no free carriers, the shifts would be roughly 0.2 eV higher for each positive charge and lower for each negative one, which can be 100% of them, and that isn't added. The few drawn atoms leave the zero of the shifts with a hole unsure by about 0.04 eV, or 8% of a shift of 0.5 eV. In five defects' cells, a cutoff of 600 eV or four k-points moved r²SCAN's shifts by at most 0.01 eV, or 2% of their mean size. Between gases, such shifts were within about 5% of those of PySCF with all electrons, though each metal had only two or three gases. No larger cell was tried, and no second code has repeated a film.", "lab_check": "Against hydroxyls' measured O 1s shifts in eight crystalline hydroxides and oxyhydroxides, r²SCAN's were 14% (0.16 eV) off on average, mostly too small, which passes our bar of 25%. LAK's and HSE06's were 12% off. In amorphous InGaZnO₄, ZnGa₂O₄ and ZnAl₂O₄, seven separations of O 1s from a metal's line, less the same in that metal's own oxide, were 92% (0.23 eV) off in r²SCAN, which misses that bar, though the sources themselves scatter by 0.1 to 0.3 eV. The shifts of metal–metal bonds in GaSe and InSe had the right sign and were 33% too small, but are too few for a test. No shift at a vacancy or a hydride was checked.", "series": "XPS shifts: added H atoms in amorphous In–Zn oxide (In:Zn = 1:2)", "cell": {"name": "cell 6, site 117", "atoms_with_no_defect": "In24 Zn48 O84", "side_Å": 12.61, "film's_density_g/cm³": 6.17}, "charge": "−1", "hydrogen_is": "a hydroxyl", "atoms_within_4_Å_of_the_defect_or_described_below,_by_their_numbers_in_this_cell,_xyz_in_Å": "H 156: 0.00 0.00 0.00; O 153: -0.81 -0.24 0.53; O 108: 0.91 0.26 -1.46; Zn 57: -1.20 -1.76 -0.79; Zn 66: -2.15 1.10 0.23; O 93: 1.66 -0.51 1.72; O 81: 0.55 -2.58 -0.72; In 15: -0.22 -0.28 2.80; Zn 43: -0.37 0.68 -2.87; In 18: 2.41 1.37 1.25; O 142: -1.52 -0.96 -2.53; In 2: 1.77 -1.67 -2.10; O 89: -1.58 2.92 -0.08; O 117: -0.61 1.96 2.69; Zn 60: 0.81 -3.16 1.11; Zn 51: 2.40 1.27 -2.15; O 128: -0.51 -2.47 2.43; Zn 64: -0.24 3.36 1.25; O 116: 1.48 3.30 0.36; O 151: 3.56 1.34 -0.49; O 119: -3.65 0.69 -0.97; O 98: -3.33 0.71 1.80; O 131: -2.46 -3.10 -0.19; In 3: 2.90 4.04 1.86", "about_this_form": ["In r²SCAN this form's highest filled level lies over the conduction edge or within 0.3 eV of it, so in a larger cell the band may take its electrons.", "Its H is bonded as at charge +1, and metals nearby trap the two further electrons. Except in Ga-rich films with no In, such forms nearly always lie over their site's form at +1 in HSE06, even with the Fermi level at the conduction edge."], "atoms": [{"line": "O 1s of atom 153", "is": "a hydroxyl's O", "neighbours_(and_how_many_O_each_metal_has)": "Zn at 1.92 Å (4 O), Zn at 2.04 Å (4 O), In at 2.35 Å (6 O); H at 1.000 Å", "from_the_defect_Å": 1.0, "in_the_perfect_film": "Zn at 1.90 Å (4 O), Zn at 1.98 Å (4 O), In at 2.24 Å (6 O), In at 2.31 Å (5 O)", "moved_from_there_Å": 0.34, "initial-state_shift_in_r²SCAN_eV": 0.66, "of_which_the_change_from_the_perfect_film_eV": 0.8, "shift_with_the_hole_eV": {"r²SCAN": 1.35, "LAK": 1.46, "HSE06": 1.36}}, {"line": "In 3d of atom 18", "is": "a metal with a share of the trapped electrons", "neighbours": "O at 2.07, 2.08 and 2.32 Å; nearest metal In at 2.79 Å", "from_the_defect_Å": 3.04, "in_the_perfect_film": "O at 2.07, 2.08, 2.13, 2.15 and 2.31 Å; nearest metal Zn at 3.29 Å", "moved_from_there_Å": 1.42, "s_electrons_gained_in_r²SCAN": 0.2, "initial-state_shift_in_r²SCAN_eV": 0.51, "of_which_the_change_from_the_perfect_film_eV": 0.74, "shift_with_the_hole_eV": {"r²SCAN": -0.24, "LAK": -0.25, "HSE06": -0.28}}, {"line": "In 3d of atom 3", "is": "a metal with a share of the trapped electrons", "neighbours": "O at 2.09, 2.09, 2.10 and 2.20 Å; nearest metal In at 2.79 Å", "from_the_defect_Å": 5.31, "in_the_perfect_film": "O at 2.05, 2.11, 2.13, 2.13 and 2.39 Å; nearest metal Zn at 2.97 Å", "moved_from_there_Å": 0.56, "s_electrons_gained_in_r²SCAN": 0.05, "initial-state_shift_in_r²SCAN_eV": 0.24, "of_which_the_change_from_the_perfect_film_eV": 0.06, "shift_with_the_hole_eV": {"r²SCAN": -0.28, "LAK": -0.33, "HSE06": -0.32}}], "other_atoms_within_4_Å": {"columns": "the atom (and its neighbours), its distance from the defect in Å, its initial-state shift in r²SCAN, and the change in that from the perfect film, in eV", "rows": ["O 108 (InZn2, was In2Zn2) 1.74 -0.67 -0.57", "Zn 57 (4 O) 2.27 -0.06 0.08", "Zn 66 (4 O) 2.43 -0.06 0.20", "O 93 (In3) 2.44 -0.18 0.30", "O 81 (InZn3) 2.74 -0.20 -0.22", "In 15 (6 O) 2.82 0.23 0.26", "Zn 43 (4 O) 2.97 -0.12 -0.28", "O 142 (InZn3) 3.11 0.19 -0.01", "In 2 (5 O) 3.21 -0.24 -0.17", "O 89 (Zn4) 3.32 -0.10 0.19", "O 117 (In2Zn2) 3.38 0.24 0.10", "Zn 60 (4 O) 3.44 0.04 -0.07", "Zn 51 (4 O, was 5 O) 3.47 -0.08 -0.14", "O 128 (In2Zn2) 3.50 0.29 -0.03", "Zn 64 (4 O) 3.59 -0.22 -0.01", "O 116 (In2Zn2) 3.64 0.05 -0.38", "O 151 (In2Zn2, was In2Zn) 3.84 0.14 0.66", "O 119 (In2Zn2) 3.84 0.12 0.06", "O 98 (In2Zn2) 3.85 -0.10 0.04", "O 131 (InZn3) 3.96 0.42 0.06"]}, "initial-state_shifts_in_r²SCAN_of_the_cell's_83_O_other_than_a_hydroxyl's": {"mean_change_from_the_perfect_film_of_the_12_within_4_Å_eV": 0.02, "greatest_eV": {"here": 0.75, "at_the_same_sites_in_the_perfect_film": 0.61}, "number_over_+0.8_eV": {"here": 0, "at_the_same_sites_in_the_perfect_film": 0}}, "rough_addition_to_the_shifts_beside_the_defect_if_it_were_alone,_with_no_background_or_free_carriers,_as_a_point_charge_in_the_film's_calculated_static_permittivity_eV": -0.2, "mean_seconds_for_one_hole_on_16_vCPUs,_with_the_last_two_starting_from_r²SCAN's_orbitals": {"the start in PBEsol": 195, "r²SCAN": 338, "LAK": 371, "HSE06": 1901}, "run_times": ["r²SCAN ground state, with core levels and field gradients, in VASP, 2 runs (156 to 157 atoms): 397 to 487 s each on 16 vCPUs (AMD EPYC).", "single points with a core hole in r²SCAN, then LAK, then HSE06, in VASP, 3 runs (157 atoms): 2,247 to 3,367 s each on 16 vCPUs (AMD EPYC, Intel Xeon).", "LAK ground state, with core levels and field gradients, in VASP (157 atoms): 700 s on 16 vCPUs (AMD EPYC).", "HSE06 ground state, with core levels and field gradients, in VASP (157 atoms): 3,181 s on 16 vCPUs (AMD EPYC)."]}